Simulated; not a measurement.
{"formula": "NiPt3", "space_group": "Cmmm", "property": "magnetic moments under pressure", "method": {"name": "r²SCAN, from cells of slightly less and more volume with the shape and atoms relaxed, at 0 K", "program": "dft", "known_error": "In our tests of r²SCAN on three strongly magnetic metals, the net moment's fall with pressure was within 12% of the measured one in two of them, but three times too small in YFe₂, and in 29 crystals whose d ln m/d ln V was 1 or more, another meta-GGA found no magnetic order in half, and typically differed by a factor of two in the rest."}, "notes": ["The values leave out spin–orbit coupling.", "The remaining notes are on the crystal's structure and ground state.", "r²SCAN can give a metal moments that are too large, or that the real one lacks, and can choose the wrong order."], "caution": "Some of these results are doubtful; see the notes after them.", "values": {"log_moment_slope_with_log_volume": 1.29, "hydrostatic_bulk_modulus_GPa": 242}, "structure": {"cell": {"a": 5.435, "b": 7.715, "c": 2.751}, "sites": [["Ni", "2a", 0, 0, 0], ["Pt", "2b", 0.5, 0, 0], ["Pt", "4f", 0.25, 0.25, 0.5]], "relaxed_in": "r²SCAN", "starting_structure": "a calculated one from the Alexandria database"}, "ground_state": {"method": "r²SCAN", "program": "dft", "energy_above_hull_meV_per_atom": 10, "magnetic_order": "ferromagnetic"}, "notes_on_the_results": {"notes": ["With 2% less and more volume (steps of 0.02 in ln V), and the shape and atoms relaxed, in the same magnetic order, the pressure changes by +5.09 and −4.58 GPa, which is a bulk modulus of 242 GPa. Each 1% of volume changes a by 0.35%, b by 0.33% and c by 0.32%.", "The integral of the spin density's size, which is 0.47 μB per atom, changes by −2.57% when squeezed and by +2.58% when stretched, so d ln m/d ln V is 1.29. The net moment changes by −0.043 and +0.043 μB per formula unit.", "Its elastic constants didn't settle whether the structure is mechanically stable, and these results are for it with its symmetry kept.", "The remaining notes are on the crystal's structure and ground state.", "Another structure of this formula, one built by analogy with a form of CoPt₃, in space group R-3m, lies 7 meV per atom below the crystal."]}, "run_times": {"this_property": ["r²SCAN relaxation in a fixed cell, 8 runs (4 atoms, 3,456 k-points, spin-polarised, 1 step): 13 to 91 s each on 16 vCPUs, summing to 3.7 min."]}}